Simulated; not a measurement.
{"formula": "CoRuRh2", "space_group": "Pmmm", "property": "relaxed structure and formation energy", "method": {"name": "r²SCAN", "program": "dft", "known_error": "On magnetic metals in our tests, it missed measured formation enthalpies by 0.08 eV per atom and volumes by 2% on average. Its competing phases and elements may have used any of our builds. Put on one zero, their energies agreed within 0.13 meV per atom in nine of ten, but about one magnetic run in fifty ended in another state."}, "notes": ["A learned potential took the relaxation's first steps, and DFT finished it. No distortion of lower symmetry was looked for, except any that an order of spins or orbitals brings, so the crystal may be unstable against one.", "The hull is built from a list of measured and predicted phases of these elements, in the same method. Most of those were relaxed by a learned potential and then loosely by DFT, which in a few left the potential's cell as it was.", "In our tests the cohesive energies of 22 transition metals missed by 0.4 eV per atom on average, and a compound carries its elements' errors in proportion.", "The states at the Fermi level are averaged over about 0.1 eV.", "The formation energy is relative to ferromagnetic fcc Co (lower in r²SCAN than its usual form), hcp Ru and fcc Rh.", "Our list of phases has no other structure of this formula, so none was compared.", "r²SCAN puts the magnetic metals Cr, Fe and Co too low in energy beside many of their compounds, so one that has been made can seem unstable, most of all where that element is among its competing phases. In our tests, the formation energies of CoSb, Co₂P, Zr₂Co, HfCo₂, FeGe, FeSi and Cr₃Si lay about 0.1 to 0.2 eV per atom above measured ones, but those of Pt's alloys with Cr or Fe (CrPt₃, FePt, FePt₃ and Fe₃Pt) lay about as far below.", "r²SCAN can give a metal moments that are too large, or that the real one lacks, and can choose the wrong order."], "values": {"formation_energy_eV_per_atom": 0.075, "energy_above_hull_meV_per_atom": 92, "cohesive_energy_eV_per_atom": 5.4, "band_gap_eV": 0.0, "states_at_fermi_level_per_eV_per_atom": 1.01, "unenhanced_sommerfeld_coefficient_mJ_per_K2_per_mol_of_atoms": 2.39, "density_g_per_cm3": 11.62, "volume_Å3_per_atom": 13.07, "magnetic_order": "antiferromagnetic", "kind_of_order_is_decided_in_this_method": true, "net_moment_μB_per_formula_unit": 0.0, "dimensions_of_bonding": 3, "is_polar": false, "nearest_neighbours_Å": {"Rh–Rh": 2.58, "Co–Ru": 2.63}, "neighbours": {"Co": "2 Ru at 2.63 Å, 8 Rh at 2.63 Å and 2 Co at 2.66 Å [cuboctahedron]", "Ru": "2 Co at 2.63 Å, 8 Rh at 2.66 Å and 2 Ru at 2.66 Å [cuboctahedron]", "Rh": "4 Rh (1 at 2.58, 2 at 2.66 and 1 at 2.67 Å), 4 Co at 2.63 Å and 4 Ru at 2.66 Å [cuboctahedron]"}, "lowest_mixture_of_other_formulas": [{"formula": "RuRh", "space_group": "P-3m1", "share_of_atoms": 0.49, "formation_energy_eV_per_atom": -0.008, "structure_is_from": "Alexandria"}, {"formula": "Co7Rh6", "space_group": "R-3m", "share_of_atoms": 0.464, "formation_energy_eV_per_atom": -0.029, "structure_is_from": "our own calculations"}, {"formula": "RuRh8", "space_group": "I4/mmm", "share_of_atoms": 0.046, "formation_energy_eV_per_atom": -0.002, "structure_is_from": "Alexandria"}], "energy_above_that_mixture_meV_per_atom": 92}, "structure": {"cell": {"a": 2.66, "b": 3.741, "c": 5.254}, "sites": [["Co", "1a", 0, 0, 0], ["Ru", "1c", 0, 0, 0.5], ["Rh", "2t", 0.5, 0.5, 0.2458]], "relaxed_in": "r²SCAN", "before_relaxation": {"source": "a calculated one from the Alexandria database", "space_group": "Pmmm", "cell": {"a": 2.687, "b": 3.754, "c": 5.309}, "sites": [["Co", "1a", 0, 0, 0], ["Ru", "1c", 0, 0, 0.5], ["Rh", "2t", 0.5, 0.5, 0.2454]]}}, "run_times": {"relaxation_and_ground_state": ["The learned potential PET-OMat, first guess at the structure, which DFT may not use (4 atoms): 6 s on 4 vCPUs (AMD EPYC).", "r²SCAN single point, 13 runs: from 11 s (4 atoms, 180 k-points, spin-polarised) to 40 s (8 atoms, 432 k-points, spin-polarised, light settings) on 4 vCPUs (Intel Xeon), summing to 5.3 min.", "r²SCAN single point, 4 runs (spin-polarised): from 25 s (16 atoms, 216 k-points, light settings) to 63 s (8 atoms, 2,090 k-points) on 16 vCPUs (Intel Xeon), summing to 2.6 min.", "r²SCAN relaxation, 6 runs (spin-polarised): from 12 s (4 atoms, 700 k-points, 5 steps) to 40 s (4 atoms, 4,180 k-points, 5 steps) on 16 vCPUs, summing to 2.4 min.", "r²SCAN single point with band energies (8 atoms, 2,090 k-points, bands at 359 k-points, spin-polarised): 49 s on 16 vCPUs (Intel Xeon).", "Together these used 1.9 vCPU-hours."]}}